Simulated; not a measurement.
{"formula": "C4H10Cl4S2Te", "space_group": "P2_1", "property": "band gap", "method": {"name": "HSE06, without phonons or spin–orbit coupling, but for the values that name the coupling", "program": "dft", "known_error": ""}, "notes": ["The change that spin–orbit coupling makes to the gap is from HSE06 made self-consistent with it.", "Coordinates of k are in the reciprocal axes of the conventional cell."], "structure": {"cell": {"a": 7.295, "b": 11.536, "c": 7.946, "beta": 116.32}, "sites": [["C", "2a", 0.0492, 0, 0.2597], ["C", "2a", 0.3227, 0.7367, 0.1637], ["C", "2a", 0.3915, 0.2149, 0.455], ["C", "2a", 0.4491, 0.0898, 0.4472], ["H", "2a", 0.0097, 0.588, 0.755], ["H", "2a", 0.0609, 0.4397, 0.731], ["H", "2a", 0.0784, 0.9767, 0.1408], ["H", "2a", 0.2285, 0.7805, 0.2188], ["H", "2a", 0.2333, 0.2338, 0.3572], ["H", "2a", 0.2898, 0.6441, 0.1492], ["H", "2a", 0.2954, 0.7738, 0.0284], ["H", "2a", 0.3983, 0.569, 0.4444], ["H", "2a", 0.4492, 0.0732, 0.3116], ["H", "2a", 0.4894, 0.2715, 0.4194], ["Te", "2a", 0.1882, 0.0974, 0.7456], ["S", "2a", 0.2815, 0.9827, 0.4733], ["S", "2a", 0.4142, 0.2661, 0.6792], ["Cl", "2a", 0.0597, 0.4503, 0.2326], ["Cl", "2a", 0.0952, 0.7137, 0.5122], ["Cl", "2a", 0.1948, 0.2279, 0.9927], ["Cl", "2a", 0.5003, 0.994, 0.9758]], "relaxed_in": "r²SCAN+rVV10", "starting_structure": "a measured one from the Crystallography Open Database"}, "values": {"band_gap_eV": 3.13, "gap_type": "indirect, but nearly direct", "valence_top_at": "Γ", "conduction_bottom_at": "zone-boundary point k = (0.5, 0, −0.5)", "least_direct_gap_eV": 3.14, "least_direct_gap_at": "Γ", "band_gap_with_spin_orbit_eV": 2.88, "gap_type_with_spin_orbit": "direct, or nearly so", "least_direct_gap_with_spin_orbit_eV": 2.88}, "ground_state": {"method": "r²SCAN+rVV10", "program": "dft", "energy_above_hull_meV_per_atom": 14, "band_gap_eV": 2.6, "band_gap_with_spin_orbit_eV": 2.38, "magnetic_order": "none"}, "run_times": {"this_property": ["HSE06 single point with band energies (42 atoms, 18 k-points, bands at 7 k-points): 48 s on 32 vCPUs (Intel Xeon).", "HSE06 single point with band energies (42 atoms, 8 k-points, bands at 1 k-point): 30 s on 16 vCPUs (Intel Xeon).", "HSE06+SOC single point with band energies (42 atoms, 8 k-points, bands at 1 k-point): 2.9 min on 32 vCPUs (Intel Xeon).", "Together these used 2.1 vCPU-hours."]}}